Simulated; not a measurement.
{"formula": "La2(SeO3)3", "space_group": "Pnma", "property": "point defect", "of": {"defect": "Mg on La's site"}, "method": {"name": "DD-RSH-CAM supercell at one k-point, with the atoms held where r²SCAN left them after a search in PBEsol, and corrected for its size", "program": "VASP 6.6.1, with our DFT code for the band gap and the permittivities, and pydefect 0.10.1 for the correction", "known_error": "Four deep acceptors' levels were 0.4 to 1.2 eV deeper than measured."}, "notes": ["Charges from +3 to −1 were calculated, in a supercell of 112 atoms whose images lie 11.1 Å apart. There, at one mean-value k-point, away from Γ, VASP relaxed 19 defect structures with PBEsol, and then, with r²SCAN, the best at each charge that the defect held. A relaxation stops, often at its first step in the second functional, once it is predicted to gain under 4 meV more in the first or 8 meV in the second, and that gain is counted. One that runs out of steps may have up to 50 meV left. The size correction (after Kumagai and Oba) uses a static permittivity of 11.0 to 12.3 by axis.", "VASP then ran DD-RSH-CAM on four of the defect's structures and on the perfect cell, with the atoms held. Those are the states that were stable in r²SCAN or might become so, and the hybrid hasn't tested any other charge. The valence-band top is the perfect cell's highest level, moved by r²SCAN's step from its k-point to the true top, and the gap of 6.6 eV is DD-RSH-CAM's by our DFT code. DD-RSH-CAM's share of exact exchange falls from 100% at short range to 28% at long range, which is the inverse of the crystal's electronic permittivity, and is half way between at 0.4 Å.", "This Mg has no valence electron left to give once the defect's charge is −1, so at +1 the further holes are on the host's atoms. Only the nearest neighbours are listed, so longer bonds may be left out.", "In our tests on nine oxides of Zn, Cd or main-group metals, DD-RSH-CAM's gap was always wider than the measured one, by 0.7 eV on average. So this gap may be too wide, and levels may lie nearer one edge or both than is given.", "The remaining notes are on the crystal's structure and ground state.", "The gap in r²SCAN is typically 20 to 30% too narrow, by our tests."], "caution": "Some of these results are doubtful; see the notes after them.", "values": {"host_band_gap_eV": 6.57, "stable_charges": [1, -1], "transition_levels": [{"charges": "+1/-1", "above_valence_band_eV": 1.77, "below_conduction_band_eV": 4.8}]}, "structure": {"cell": {"a": 8.476, "b": 14.327, "c": 7.1}, "sites": [["La", "8d", 0.1987, 0.0639, 0.1813], ["Se", "4c", 0.4572, 0.25, 0.408], ["Se", "8d", 0.0478, 0.1245, 0.68], ["O", "4c", 0.1565, 0.25, 0.0682], ["O", "8d", 0.0572, 0.6557, 0.7618], ["O", "8d", 0.0745, 0.0403, 0.8508], ["O", "8d", 0.1149, 0.575, 0.413], ["O", "8d", 0.2004, 0.0974, 0.534]], "relaxed_in": "r²SCAN", "starting_structure": "a measured one from the Crystallography Open Database"}, "ground_state": {"method": "r²SCAN", "program": "our DFT code", "energy_above_hull_meV_per_atom": 0, "magnetic_order": "none"}, "notes_on_the_results": {"notes": ["As the Fermi level rises through the gap, the defect's charge goes from +1 to −1. (+1/−1) lies 1.77 eV above the valence-band top and 4.80 eV below the conduction-band bottom. It takes more than one electron at once (negative U), and there the charge 0 lies 0.36 eV higher.", "Counting from the valence-band top, the study from r²SCAN's energies, in HSE06's gap of 5.1 eV, has (+1/0) unsettled at 0.69 eV; (0/−1) at 1.11 eV. That puts (0/−1) 3.94 eV below HSE06's conduction-band bottom. That study's energy at a charge of 0 isn't plain r²SCAN's, whose self-interaction tends to spread a carrier. The trapped hole's energy is taken from its orbital, as calculated in the same structure without that carrier.", "At a charge of −1, it has 6 O at 2.03 to 2.64 Å, where La had 10 O at 2.48 to 2.81 Å (of which 4 O are now 3.31 to 3.54 Å away), and lies 0.7 Å off the site, and one O atom has moved 0.9 Å towards the defect's site. At a charge of +1, it has 7 O at 2.08 to 2.61 Å, where La had 10 O at 2.48 to 2.81 Å (of which 3 O are now 3.26 to 3.50 Å away), and lies 0.6 Å off the site, and 2 O atoms have moved 1.1 to 1.4 Å off their sites, and two O have formed a bond of 1.44 Å.", "At a charge of +1, DD-RSH-CAM leaves a force of 2.2 eV/Å, net of any in the perfect cell, on an atom, so that state might gain up to some tenths of an eV by relaxing. With self-interaction taken out, the study in r²SCAN traps a hole 1.11 eV from the valence-band top, at a charge of 0. Methods can differ by half an eV or more on such a carrier, even on one structure.", "Much of the conduction-band bottom lies on La, whose 4f levels r²SCAN misplaces, so the defect's levels are less sure than usual. Not every starting structure settled in the search for a distortion that traps a hole at a charge of −1, so a lower state at a charge of 0 may have been missed.", "The remaining notes are on the crystal's structure and ground state.", "Learned potentials relaxed some other structures of this formula and put them higher, and DFT didn't calculate them, so one may still be lower."]}, "run_times": {"this_property": ["Our DFT code, r²SCAN DFPT permittivity and Born charges with their ground state (56 atoms, 12 k-points, further k-points of its own for the field's response): 57 s on 16 vCPUs (AMD EPYC).", "Our DFT code, RPA@r²SCAN dielectric matrix at one q-point with its ground state (56 atoms, 2 k-points, 3,597 empty bands, 100 eV screening cutoff): 6.5 min on 16 vCPUs (AMD EPYC).", "Our DFT code, DD-RSH-CAM single point (56 atoms, 8 k-points): 6.0 min on 32 vCPUs (AMD EPYC).", "Our DFT code, DD-RSH-CAM's screened stand-in single point with band energies (56 atoms, 8 k-points, bands at 1 k-point): 7.9 min on 32 vCPUs (AMD EPYC).", "Our DFT code, r²SCAN single point (56 atoms, 12 k-points): 23 s on 4 vCPUs (AMD EPYC).", "Our DFT code, HSE06 single point with band energies (56 atoms, 8 k-points, bands at 1 k-point): 6.2 min on 32 vCPUs (AMD EPYC).", "Our DFT code, r²SCAN single point with band energies (56 atoms, 24 k-points, bands at 4 k-points): 18 s on 16 vCPUs (AMD EPYC).", "Our DFT code, r²SCAN DFPT Γ-point phonons, permittivity and Born charges with their ground state (56 atoms, 12 k-points, further k-points of its own for the field's response): 3.9 min on 16 vCPUs (AMD EPYC).", "pydefect, finite-size charge corrections, 38 runs: 2 to 5 s each on 4 vCPUs, summing to 1.7 min.", "Its runs, timed or not, include those on the perfect crystal, and the semilocal search for the defect's structures."]}}